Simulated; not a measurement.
{"formula": "C14H14Zr", "space_group": "Cc", "property": "relaxed structure and formation energy", "method": {"name": "r²SCAN+rVV10", "program": "dft", "known_error": "On molecular and organic crystals with hydrogen in our tests, none with a Hubbard U, it put 14 formation energies 0.1 eV per atom below their measured enthalpies, and made volumes 5% too small, on average. Its competing phases and elements may have used any of our builds. Put on one zero, their energies agreed within 0.13 meV per atom in nine of ten, but about one magnetic run in fifty ended in another state."}, "notes": ["The hull is built from a list of measured and predicted phases of these elements, in the same method. Most of those were relaxed by a learned potential and then loosely by DFT, which in a few left the potential's cell as it was.", "In our tests the cohesive energies of 22 transition metals missed by 0.4 eV per atom on average, and a compound carries its elements' errors in proportion.", "The formation energy leaves out zero-point energy, which matters with so much hydrogen.", "The cohesive energy is relative to free atoms, and not to free molecules.", "An organic compound can lie far above the hull and still keep, since its bonds change only over high barriers.", "The groups are judged by their atoms' distances, and leave out bonds to metals.", "A label such as C1 counts that element's sites, in the structure's order.", "Our list of phases has no other structure of this formula, so none was compared.", "In a crystal of molecules, the gap in r²SCAN+rVV10 was typically 35 to 45% narrower than by G₀W₀ in our tests."], "structure": {"cell": {"a": 12.1, "b": 9.104, "c": 9.814, "beta": 92.13}, "sites": [["Zr", "4a", 0.0012, 0.226, -0.0021], ["C", "4a", 0.0411, 0.4822, 0.0772], ["C", "4a", 0.0523, 0.3036, 0.2418], ["C", "4a", 0.089, 0.0029, 0.085], ["C", "4a", 0.115, 0.3906, 0.1541], ["C", "4a", 0.133, 0.2991, 0.8319], ["C", "4a", 0.1514, 0.0706, 0.9848], ["C", "4a", 0.1669, 0.1705, 0.9004], ["C", "4a", 0.2954, 0.317, 0.4736], ["C", "4a", 0.3224, 0.2214, 0.3657], ["C", "4a", 0.3464, 0.454, 0.4508], ["C", "4a", 0.3886, 0.3003, 0.2755], ["C", "4a", 0.4041, 0.4438, 0.3279], ["C", "4a", 0.4328, 0.0484, 0.6185], ["C", "4a", 0.4393, 0.1601, 0.719], ["H", "4a", 0.0484, 0.0997, 0.5554], ["H", "4a", 0.0634, 0.4396, 0.5001], ["H", "4a", 0.0854, 0.223, 0.313], ["H", "4a", 0.1095, 0.2878, 0.7246], ["H", "4a", 0.1259, -0.0015, 0.1878], ["H", "4a", 0.1801, 0.3987, 0.8529], ["H", "4a", 0.2039, 0.3873, 0.1481], ["H", "4a", 0.2466, 0.2887, 0.5599], ["H", "4a", 0.297, 0.1081, 0.3544], ["H", "4a", 0.3424, 0.4504, 0.0155], ["H", "4a", 0.3575, -0.0019, 0.5781], ["H", "4a", 0.3701, 0.2078, 0.7698], ["H", "4a", 0.4222, 0.2563, 0.1836], ["H", "4a", 0.4514, 0.4703, 0.7816]], "relaxed_in": "r²SCAN+rVV10", "before_relaxation": {"source": "a measured one from the Crystallography Open Database", "space_group": "Cc", "cell": {"a": 12.115, "b": 9.292, "c": 9.984, "beta": 91.53}, "sites": [["Zr", "4a", 0, 0.228, 0], ["C", "4a", 0.044, 0.4787, 0.076], ["C", "4a", 0.048, 0.3053, 0.239], ["C", "4a", 0.091, 0.0127, 0.086], ["C", "4a", 0.114, 0.3877, 0.153], ["C", "4a", 0.129, 0.2994, 0.833], ["C", "4a", 0.152, 0.0782, 0.984], ["C", "4a", 0.165, 0.1741, 0.9], ["C", "4a", 0.296, 0.3192, 0.481], ["C", "4a", 0.32, 0.2244, 0.376], ["C", "4a", 0.348, 0.4522, 0.455], ["C", "4a", 0.386, 0.2993, 0.284], ["C", "4a", 0.404, 0.439, 0.334], ["C", "4a", 0.435, 0.0475, 0.615], ["C", "4a", 0.436, 0.1553, 0.715], ["H", "4a", 0.064, 0.087, 0.569], ["H", "4a", 0.0682, 0.4537, 0.5113], ["H", "4a", 0.0762, 0.2362, 0.3031], ["H", "4a", 0.107, 0.275, 0.74], ["H", "4a", 0.126, 0.008, 0.183], ["H", "4a", 0.171, 0.381, 0.839], ["H", "4a", 0.194, 0.3822, 0.1479], ["H", "4a", 0.2528, 0.2974, 0.5562], ["H", "4a", 0.2994, 0.1262, 0.3687], ["H", "4a", 0.3482, 0.464, 0.0118], ["H", "4a", 0.3719, 0.001, 0.5783], ["H", "4a", 0.3751, 0.1945, 0.7589], ["H", "4a", 0.4157, 0.2619, 0.2036], ["H", "4a", 0.4471, 0.487, 0.7916]]}}, "values": {"formation_energy_eV_per_atom": -0.016, "energy_above_hull_meV_per_atom": 211, "cohesive_energy_eV_per_atom": 5.07, "band_gap_eV": 3.6, "gap_is_direct": true, "least_direct_gap_eV": 3.6, "density_g_per_cm3": 1.68, "volume_Å3_per_atom": 9.31, "magnetic_order": "none", "covalent_groups_of_non_metals_per_formula_unit": {"C5H5": 2, "C4H4": 1}, "dimensions_of_bonding": 0, "is_polar": true, "nearest_neighbours_Å": {"C–H": 1.08, "C–C": 1.25, "Zr–C": 2.31}, "neighbours": {"Zr": "14 C at 2.31 to 2.55 Å", "C1, C2, C4, C8, C9, C10, C11, C12, C13 and C14": "1 H at 1.08 Å, 2 C at 1.41 to 1.42 Å (C–C–C 108°) and 1 Zr at 2.50 to 2.55 Å", "C3 and C5": "2 H at 1.09 Å (112° apart), 1 C at 1.40 Å and 1 Zr at 2.42 to 2.43 Å (C–C–Zr 68 to 69°)", "C6 and C7": "2 C (1 at 1.25 and 1 at 1.40 Å) (151 to 152° apart) and 1 Zr at 2.31 Å", "H1, H2, H3, H4, H5, H6, H7, H8, H9, H10, H11, H12, H13 and H14": "1 C at 1.08 to 1.09 Å"}, "lowest_mixture_of_other_formulas": [{"formula": "CH4", "space_group": "I-43m", "share_of_atoms": 0.603, "formation_energy_eV_per_atom": -0.258, "structure_is_from": "the Materials Project"}, {"formula": "C", "share_of_atoms": 0.328}, {"formula": "ZrC", "space_group": "Fm-3m", "share_of_atoms": 0.069, "formation_energy_eV_per_atom": -1.034, "structure_is_from": "the Materials Project"}], "energy_above_that_mixture_meV_per_atom": 211}, "measured": ["Measured at 113 K: a = 12.115 Å, b = 9.292 Å, c = 9.984 Å and β = 91.53° (Suzuki et al., Organometallics, 2005; COD 4060460). The relaxed volume is 3.8% smaller. In the measured cell, the relaxed fractional coordinates put every atom but H within 0.10 Å of its measured place, and every H within 0.26 Å. A measured place of H is often rough, above all where it was found with X-rays, which hardly see H and put it too near the atom that it is bonded to."], "notes_on_the_results": {"notes": ["DFT reaches this structure both by itself and after a learned potential has taken the relaxation's first steps. No distortion of lower symmetry was looked for, except any that an order of spins or orbitals brings, so the crystal may be unstable against one.", "The strongest bonds, judged by their lengths, form separate ZrC₁₄H₁₄ groups, and the shortest contact between those is H–H at 2.23 Å. Between atoms other than H it is C–C at 3.32 Å.", "The formation energy is relative to ω-Zr (lower in r²SCAN+rVV10 than its usual form), graphite and H₂ molecules.", "No moments survive from a start with parallel spins.", "The band gap is direct, at a point near k = (0, 0.2, 0). The valence bands are as high at Γ, to within 0.01 eV. Here k is in the reciprocal axes of the conventional cell."]}, "run_times": {"relaxation_and_ground_state": ["The learned potential PET-MAD, first guess at the structure, which DFT may not use (58 atoms): 26 s on 4 vCPUs (Intel Xeon).", "r²SCAN+rVV10 single point, 2 runs (58 atoms, 18 k-points, spin-polarised): 17 s each on 16 vCPUs (AMD EPYC).", "r²SCAN+rVV10 relaxation, 4 runs (58 atoms): from 12 s (16 k-points, 8 steps) to 27 s (18 k-points, 10 steps) on 16 vCPUs, summing to 83 s.", "r²SCAN+rVV10 single point with band energies, 2 runs (58 atoms, 18 k-points): 13 s (bands at 14 k-points) and 32 s (bands at 55 k-points) on 16 vCPUs (AMD EPYC).", "Together these used 45 vCPU-minutes."]}}